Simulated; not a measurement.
{"formula": "ZnSnO3", "space_group": "R3c", "property": "point defect", "of": {"defect": "interstitial H"}, "method": {"name": "DD-RSH-CAM supercell at one k-point, with the atoms held where r²SCAN left them after a search in PBEsol, and corrected for its size", "program": "VASP 6.6.1, with our DFT code for the band gap and the permittivities, and pydefect 0.10.1 for the correction", "known_error": "Hydrogen's levels were 0.13 eV from measured ones on average in eight semiconductors, though in wide gaps it came out deep where a shallow state is also seen."}, "notes": ["Charges from +1 to −1 were calculated, in a supercell of 80 atoms whose images lie 10.5 Å apart. There, at one mean-value k-point, away from Γ, VASP relaxed ten defect structures with PBEsol, and then, with r²SCAN, the best at each charge that the defect held. A relaxation stops, often at its first step in the second functional, once it is predicted to gain under 4 meV more in the first or 8 meV in the second, and that gain is counted. One that runs out of steps may have up to 50 meV left. The size correction (after Kumagai and Oba) uses a static permittivity of 13 to 22 by axis.", "VASP then ran DD-RSH-CAM on four of the defect's structures and on the perfect cell, with the atoms held. Those are the states that were stable in r²SCAN or might become so, and the hybrid hasn't tested any other charge. The valence-band top is the perfect cell's highest level, moved by r²SCAN's step from its k-point to the true top, and the gap of 4.4 eV is DD-RSH-CAM's by our DFT code. These values leave out spin–orbit coupling, which hardly changes the ground state's gap. DD-RSH-CAM's share of exact exchange falls from 100% at short range to 23% at long range, which is the inverse of the crystal's electronic permittivity, and is half way between at 0.3 Å.", "Only its likeliest places were calculated, so a lower one may have been missed. Only the nearest neighbours are listed, so longer bonds may be left out.", "The remaining notes are on the crystal's structure and ground state.", "The gap of an oxide of Zn, Cd, In or tetravalent Sn in r²SCAN is often half the real one."], "caution": "Some of these results are doubtful; see the notes after them.", "values": {"host_band_gap_eV": 4.37, "stable_charges": [1, 0], "transition_levels": [{"charges": "+1/0", "above_valence_band_eV": 4.36, "below_conduction_band_eV": 0.01, "kind": "shallow donor"}]}, "structure": {"cell": {"a": 5.27, "c": 14.02}, "sites": [["Zn", "6a", 0, 0, 0], ["Sn", "6a", 0, 0, 0.2179], ["O", "18b", 0.0358, 0.3569, 0.2876]], "relaxed_in": "r²SCAN", "starting_structure": "a calculated one from the Materials Project"}, "ground_state": {"method": "r²SCAN", "program": "our DFT code", "energy_above_hull_meV_per_atom": 32, "magnetic_order": "none"}, "notes_on_the_results": {"notes": ["As the Fermi level rises through the gap, the defect's charge goes from +1 to 0. (+1/0) is shallow: no deeper state of its electron was found, and a hydrogen-like model with a calculated band mass of 0.23 free-electron masses binds it by roughly 0.013 eV. No negative state was found to be stable in the gap.", "Counting from the valence-band top, the study from r²SCAN's energies, in HSE06's gap of 3.1 eV, has (+1/0) shallow, about 0.013 eV from the conduction-band bottom by a hydrogen-like model.", "At a charge of +1, it has 1 O at 1.05 Å.", "These further numbers aren't settled. Another state at a charge of 0 isn't counted, since some of the charge is in a band. If it is counted, then by DD-RSH-CAM's own states, at +1, 0 and −1, (+1/0) lies 0.65 eV inside the conduction band. The energy of so spread an electron depends on the cell. At its one k-point, the perfect crystal's lowest empty level lies 1.14 eV above the conduction-band bottom, and the electron gains up to 0.43 eV by exchange with itself.", "A shallow level's depth isn't the hybrid's own, since the model takes its mass and permittivity from the study in r²SCAN. In our tests on nine oxides of Zn, Cd or main-group metals, DD-RSH-CAM's gap was always wider than the measured one, by 0.7 eV on average. So this gap may be too wide, and levels may lie nearer one edge or both than is given.", "The remaining notes are on the crystal's structure and ground state.", "Only estimates put some other structures of this formula higher, so one may still be lower. They rest partly on a stored DFT result in VASP's r²SCAN+rVV10, shifted by a fit to the scale of our DFT code's r²SCAN, and partly on a structure that a learned potential relaxed, and DFT didn't."]}, "run_times": {"this_property": ["Our DFT code, r²SCAN DFPT permittivity and Born charges with their ground state (10 atoms, 5×5×5 k-mesh, further k-points of its own for the field's response): 27 s on 4 vCPUs (AMD EPYC 9R45).", "Our DFT code, RPA@r²SCAN dielectric matrix at one q-point with its ground state (10 atoms, 4 k-points, 1,009 empty bands, 150 eV screening cutoff): 10 s on 16 vCPUs (AMD EPYC).", "Our DFT code, DD-RSH-CAM single point (10 atoms, 108 k-points): 27 s on 16 vCPUs (AMD EPYC).", "Our DFT code, r²SCAN single point (10 atoms, 108 k-points): 4 s on 4 vCPUs (AMD EPYC).", "Our DFT code, HSE06 single point (10 atoms, 108 k-points): 14 s on 16 vCPUs (Intel Xeon).", "Our DFT code, r²SCAN single point with band energies (10 atoms, 196 k-points, bands at 4 k-points): 5 s on 4 vCPUs (AMD EPYC).", "Our DFT code, r²SCAN DFPT Γ-point phonons, permittivity and Born charges with their ground state (10 atoms, 5×5×5 k-mesh, further k-points of its own for the field's response): 28 s on 16 vCPUs (AMD EPYC).", "pydefect, finite-size charge corrections, 15 runs: 2 s each on 4 vCPUs, summing to 30 s.", "Its runs, timed or not, include those on the perfect crystal, and the semilocal search for the defect's structures."]}}